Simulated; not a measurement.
{"formula": "Al2GeO5", "space_group": "P-1", "property": "point defect", "of": {"defect": "Co on Al's site", "site": ["Al", "2i", 0.0446, 0.3177, 0.2971]}, "method": {"name": "r²SCAN supercell at one k-point, searched from several starting structures in PBEsol, relaxed in VASP, given its energies by single points in our DFT code, corrected for its size, and set against HSE06's band edges", "program": "VASP 6.6.1 for the supercells' structures, with our DFT code for their energies, our DFT code for the band edges and the permittivity, and pydefect 0.10.1 for the correction", "known_error": "Twenty-nine levels of Ti to Cu, nearly all in tetrahedral semiconductors, were 0.2 eV from measured ones on average, but both in gaps of over 3.5 eV were 0.8 too high; formation energies were 0.5 eV off for Schottky and Frenkel pairs, nearly all in halides, and a like calculation of neutral oxygen vacancies was 0.8 eV off. All those tests but the oxygen vacancies' had VASP's energies for the supercells, and not our DFT code's. The cells weren't relaxed again in our DFT code, which would usually change the energies only slightly. A capture's relaxation and emission peak are more sensitive to that."}, "notes": ["The remaining notes are on the crystal's structure and ground state.", "The gap in r²SCAN is typically 20 to 30% too narrow, by our tests."], "caution": "Some of these results are doubtful; see the notes after them.", "values": {"host_band_gap_eV": 6.04, "stable_charges": [1, 0, -1], "transition_levels": [{"charges": "+1/0", "above_valence_band_eV": 1.49, "below_conduction_band_eV": 4.55}, {"charges": "0/-1", "above_valence_band_eV": 3.95, "below_conduction_band_eV": 2.09}], "formation_energy_with_fermi_level_at_valence_band_top_eV": {"+2": -0.75, "+1": -1.3, "0": 0.19, "-1": 4.14, "-2": 10.59}, "formation_energy_with_fermi_level_in_mid_gap_eV": 0.19, "growth_for_these_energies": {"favours_the_defect": "most", "chemical_potentials_from_elements_at_0_K_eV": {"Co": -1.72, "Al": -6.67}, "in_equilibrium_with": ["O₂ gas at 1000 K and 1 bar", "solid GeO₂ from the Materials Project", "solid Co₃O₄ from the Materials Project"]}, "unpaired_electrons": {"+1": 1, "0": 0, "-1": 3}, "capture_of_a_carrier": {"charge_before": 1, "captures": "electron", "zero_phonon_line_eV": 4.55, "relaxation_energy_eV": 0.72, "mean_phonon_energy_meV": 90, "huang_rhys_factor": 8.0, "classical_barrier_to_nonradiative_capture_eV": 5.09, "emission_peak_if_radiative_eV": 3.83, "emission_width_at_300_K_eV": 0.62}}, "structure": {"cell": {"a": 5.641, "b": 7.262, "c": 8.03, "alpha": 73.91, "beta": 89.86, "gamma": 78.86}, "sites": [["Al", "2i", 0.0446, 0.3177, 0.2971], ["Al", "2i", 0.1409, 0.9025, 0.3898], ["Al", "2i", 0.3392, 0.1078, 0.0885], ["Al", "2i", 0.4484, 0.7083, 0.6974], ["Ge", "2i", 0.2059, 0.7015, 0.066], ["Ge", "2i", 0.309, 0.2944, 0.6679], ["O", "2i", 0.048, 0.2918, 0.0597], ["O", "2i", 0.0583, 0.2833, 0.5475], ["O", "2i", 0.1367, 0.8826, 0.631], ["O", "2i", 0.1639, 0.8989, 0.159], ["O", "2i", 0.2519, 0.5117, 0.7326], ["O", "2i", 0.258, 0.4882, 0.2438], ["O", "2i", 0.3215, 0.1185, 0.3183], ["O", "2i", 0.3732, 0.1029, 0.8625], ["O", "2i", 0.4425, 0.7256, 0.4607], ["O", "2i", 0.4465, 0.7171, 0.9284]], "relaxed_in": "r²SCAN", "starting_structure": "a guess, made by putting other elements into another crystal's structure, and relaxing or resizing it with learned potentials"}, "ground_state": {"method": "r²SCAN", "program": "our DFT code", "energy_above_hull_meV_per_atom": 0, "magnetic_order": "none"}, "notes_on_the_results": {"notes": ["Charges from +2 to −2 were calculated, in a supercell of 96 atoms whose images lie 9.8 Å apart. There, at one mean-value k-point, away from Γ, VASP relaxed 25 defect structures with PBEsol, and then, with r²SCAN, the best at each charge that the defect held. A relaxation stops, often at its first step in the second functional, once it is predicted to gain under 4 meV more in the first or 8 meV in the second, and that gain is counted. One that runs out of steps may have up to 50 meV left. The size correction (after Kumagai and Oba) uses a static permittivity of 8.0 to 9.1 by axis. Of three sites it is on the one that is lowest at a charge of 0, by 0.11 and 0.33 eV in PBEsol. Its other charges were started only there, and on another site its levels may differ. Of the four sites that Al has, only three were calculated.", "Aligned by the mean electrostatic potential, HSE06's valence-band top lies 0.91 eV below r²SCAN's, and its conduction-band bottom 0.26 eV above r²SCAN's, whose gap is 4.87 eV with the supercell's settings. Unless it is said below, a deep level stays put while those edges move, so its depth changes by that edge's shift.", "The formation energies and levels are from single points in our DFT code with r²SCAN, at the same k-point, on the structures that VASP relaxed: the perfect cell's and the defect's at charges of +2, +1, 0, −1 and −2. The elements' energies are our DFT code's too, as the chemical potentials are. The structures, the spins, the orbitals that decide which states count and the relaxation that follows a capture are VASP's. So are r²SCAN's own gap and band edges above, and the energy by which the perfect crystal traps a carrier, which therefore compares only roughly with the energies here.", "At a charge of 0, it has 6 O at 1.89 to 1.94 Å, where Al had 6 O at 1.85 to 1.97 Å. At a charge of −1, with three unpaired electrons and 90% of the atoms' spin on one Co, it has 6 O at 1.98 to 2.07 Å, where Al had 6 O at 1.85 to 1.97 Å. At a charge of +1, with one unpaired electron and 80% of the atoms' spin on one Co, it has 6 O at 1.86 to 1.90 Å, where Al had 6 O at 1.85 to 1.97 Å.", "At a charge of +1 the defect can capture an electron from the conduction-band bottom, which frees 4.55 eV. The atoms then move, by 0.7 amu^½ Å in mass-weighted distance, and give 0.72 eV to phonons, so the emission peaks at 3.83 eV. Of that relaxation, 0.39 eV is the correction for the cell's size, mostly for the ions' polarisation beyond it. The motion and its forces are only those within the cell. By the forces that set off that motion, the phonons' mean energy is 90 meV, and so the Huang–Rhys factor is 8.0. That makes the band 0.60 eV wide at half its height in the cold, and 0.62 eV at 300 K. The two states' parabolas cross 5.1 eV up, which is the classical barrier to capture without light. Any error in HSE06's gap passes into these energies. Stiff modes rule the phonons' mean energy, so the Huang–Rhys factor is a lower bound. This isn't the light of a transition within Co's own d or f shells, which wasn't calculated. The electron is taken from its band's edge, though by this method it first traps itself in this crystal, by perhaps 0.25 eV, which would lower the zero-phonon line by as much. In our tests in GaN, this method's emission peaks were 0.15 to 0.9 eV too low.", "At a charge of −2 at least one starting structure didn't settle, or rearranged the whole cell, and is left out. Where Co has a partly filled d or f shell, its levels are less sure, since r²SCAN misplaces such a shell.", "O₂ is taken as no richer than at 1000 K and 1 bar, and all else is at 0 K. With the Fermi level less than 1.30 eV above the valence-band top, or less than 1.90 eV below the conduction-band bottom, its energy is below zero, so it would form until it had pushed the Fermi level back.", "At a charge of +2, where it isn't stable, the last carriers may be the band's own, which only so small a cell holds near the defect. An electron that might trap itself beside it wasn't sought. Only the nearest neighbours are listed, so longer bonds may be left out. HSE06 often makes so wide a gap too narrow, by a few tenths of an eV or, in the widest, by over 2 eV, so levels may lie further from one edge or both than is given, and one just inside the true gap may be missed. The edges' error also passes into the formation energies of charged states, and of those with a shallow or localised carrier."]}, "run_times": {"this_property": ["Our DFT code, r²SCAN single point (32 atoms, 36 k-points): 13 s on 16 vCPUs (Intel Xeon).", "Our DFT code, HSE06 single point with band energies (32 atoms, 18 k-points, bands at 1 k-point): 76 s on 16 vCPUs (Intel Xeon).", "Our DFT code, r²SCAN single point with band energies (32 atoms, 60 k-points, bands at 4 k-points): 10 s on 16 vCPUs (Intel Xeon).", "Our DFT code, r²SCAN DFPT Γ-point phonons, permittivity and Born charges with their ground state (32 atoms, 36 k-points, further k-points of its own for the field's response): 1.8 min on 16 vCPUs (AMD EPYC).", "pydefect, finite-size charge corrections, 25 runs: 2 to 4 s each on 4 vCPUs, summing to 54 s.", "Our DFT code, r²SCAN single point, 6 runs (96 atoms, 1 k-point): from 16 s to 2.8 min (spin-polarised, charged cell) on 4 vCPUs (Intel Xeon), summing to 10 min.", "Its runs, timed or not, include those on the perfect crystal, and any on an element, but not those behind its hull of competing phases."]}}